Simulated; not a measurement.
{"formula": "C14H12BBrF4O2", "space_group": "P-1", "property": "spin–orbit splittings at the band edges", "method": {"name": "r²SCAN with spin–orbit coupling", "program": "dft", "known_error": "In our tests on 11 semiconductors with no atom heavier than tellurium, r²SCAN's split-off energies were typically 5% under the measured ones (in Carrier and Wei, arXiv:cond-mat/0403409), while its gaps are usually too narrow, and its spin splittings have had only one test against measurement (Sakano et al., arXiv:1205.3005)."}, "notes": ["The bands, and so the gap, were made self-consistent with spin–orbit coupling, with no atom moved.", "The crystal has an inversion, which with time reversal keeps every level twofold, so no band's spins are split.", "Coordinates of k are in the reciprocal axes of the conventional cell.", "The remaining notes are on the crystal's structure and ground state.", "In a crystal of molecules, the gap in r²SCAN+rVV10 was typically 35 to 45% narrower than by G₀W₀ in our tests."], "values": {"r²SCAN_gap_without_the_coupling_eV": 3.96, "r²SCAN_gap_with_the_coupling_eV": 3.96, "valence_top_at": "near k = (0.46, 0.29, −0.25)", "conduction_bottom_at": "Γ", "valence_spin_splitting_meV": 0, "valence_spin_splitting_coefficient_α_eV_Å": 0, "conduction_spin_splitting_meV": 0, "conduction_spin_splitting_coefficient_α_eV_Å": 0}, "structure": {"cell": {"a": 7.96, "b": 9.83, "c": 10.016, "alpha": 88.87, "beta": 72.57, "gamma": 67.4}, "sites": [["C", "2i", 0.032, 0.3326, 0.1408], ["C", "2i", 0.053, 0.4584, 0.69], ["C", "2i", 0.0762, 0.5821, 0.7319], ["C", "2i", 0.0919, 0.5775, 0.2186], ["C", "2i", 0.1758, 0.9304, 0.7264], ["C", "2i", 0.1735, 0.3717, 0.0512], ["C", "2i", 0.183, 0.0253, 0.8242], ["C", "2i", 0.1705, 0.3733, 0.5508], ["C", "2i", 0.2043, 0.4926, 0.0908], ["C", "2i", 0.2735, 0.7801, 0.7287], ["C", "2i", 0.2798, 0.9683, 0.9206], ["C", "2i", 0.2724, 0.1504, 0.4083], ["C", "2i", 0.3755, 0.7189, 0.8203], ["C", "2i", 0.3744, 0.8162, 0.9195], ["H", "2i", 0.0082, 0.2381, 0.1108], ["H", "2i", 0.0965, 0.9732, 0.6534], ["H", "2i", 0.1179, 0.6696, 0.252], ["H", "2i", 0.1117, 0.1439, 0.8238], ["H", "2i", 0.2609, 0.3061, 0.9507], ["H", "2i", 0.21, 0.0704, 0.4053], ["H", "2i", 0.2699, 0.2151, 0.319], ["H", "2i", 0.2859, 0.0415, 0.9967], ["H", "2i", 0.3176, 0.5199, 0.0215], ["H", "2i", 0.4193, 0.095, 0.4103], ["H", "2i", 0.4478, 0.774, 0.9959], ["H", "2i", 0.4528, 0.6001, 0.8134], ["B", "2i", 0.4013, 0.7828, 0.2862], ["O", "2i", 0.1562, 0.2451, 0.5386], ["O", "2i", 0.266, 0.4207, 0.458], ["Br", "2i", 0.2652, 0.642, 0.5994], ["F", "2i", 0.2006, 0.8395, 0.341], ["F", "2i", 0.4692, 0.6421, 0.2117], ["F", "2i", 0.4585, 0.878, 0.1959], ["F", "2i", 0.4785, 0.7683, 0.3977]], "relaxed_in": "r²SCAN+rVV10", "starting_structure": "a measured one from the Crystallography Open Database"}, "ground_state": {"method": "r²SCAN+rVV10", "program": "dft", "energy_above_hull_meV_per_atom": 224, "magnetic_order": "none"}, "notes_on_the_results": {"notes": ["Without the coupling, neither edge is a threefold level that lies clear of the other bands, so no split-off energy is given.", "The remaining notes are on the crystal's structure and ground state.", "Its volume ends 6% smaller than in the measured structure from which it began. The calculation leaves out thermal and zero-point expansion."]}, "run_times": {"this_property": ["r²SCAN single point, 2 runs (68 atoms): 14 s (18 k-points) and 47 s (60 k-points) on 16 vCPUs (Intel Xeon).", "r²SCAN single point with band energies, 3 runs (68 atoms, 18 k-points): from 39 s (bands at 15 k-points) to 64 s (bands at 45 k-points) on 16 vCPUs (Intel Xeon), summing to 2.8 min.", "r²SCAN+SOC single point with band energies (68 atoms, 18 k-points, with a search for the band edges over many further k-points): 67 s on 16 vCPUs (Intel Xeon).", "Together these used 78 vCPU-minutes."]}}